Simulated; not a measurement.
{"film": "amorphous In–Zn oxide (In:Zn = 1:5)", "defect": "one H in an oxygen vacancy", "method": "Plane-wave PAW DFT in VASP 6.6.1, with the potentials In_d, Ga_d_GW, Zn, O and H, at 450 eV, in a periodic amorphous cell of about 72 metal atoms, made self-consistent at the one k-point (¼, ¼, ¼). Each run begins with a rough one in PBEsol, which in a charged cell gives a BRMIX warning, as it starts from neutral atoms. Every run is a single point at a structure that r²SCAN relaxed in our DFT code, in a cell that a learned potential had quenched. A defect's structure is a minimum from a search about one site. It needn't be the lowest there, nor its charge the stable one. The cell has one defect for about 100 O, and a uniform background cancels any charge. Its O are matched to the perfect film's by the least movement, which also names any vacant site, and a distance from the defect is from the nearest of that site and its H. r²SCAN and LAK are meta-GGAs, and HSE06 is a screened hybrid. A shift is a core electron's binding energy, as XPS sees it, less its element's mean in the perfect cell. An initial-state shift has no hole, and is that of the depth of r²SCAN's 1s level, for the metals too. A shift with the hole comes from the cost in total energy of taking an electron from one atom's O 1s, In 3d, Ga 2p or Zn 2p shell and out of the cell, while the valence electrons relax, without spin, and the atoms and the other core electrons are held. That cost less the 1s level's depth is set against its mean over eight O, or two atoms of that metal, drawn at random from the perfect cell, and the difference is added to the initial-state shift. A defect's cell is aligned with the perfect one on the levels of the half of the atoms that lie furthest from the defect. The atoms described are any hydroxyl's O, the nearest metal to any H on metal and, where electrons are trapped, the nearby metal or pair of metals whose spheres gain most s electrons in r²SCAN. Beside an H, those must also match the metals that hold the electrons in our DFT code. If that leaves no O or no metal, the most changed one is added, which is that within 4 Å whose 1s level the defect moves most, up or down. In, Ga and Zn count as bonded to O within 2.65, 2.35 and 2.5 Å, and to H within 2.45, 2.2 and 2.25, and H to O within 1.3.", "film's_making": "The film is modelled by 6 cubic, periodic and stoichiometric cells of 150 atoms, with no surface and no hydrogen of their own. A learned potential cooled each from a melt, at 30 K/ps from 1,900 to 700 K, at no pressure. Most compositions were cooled more slowly, but those like this one then tend to crystallise. 2 more of this film's cells were dropped for beginning to crystallise. r²SCAN relaxed the cells to zero pressure, though a cube keeps a shear stress of about 1 GPa, and aged them: it put a vacancy (neutral, and +2) or a proton at each O, or a hydride beside each metal atom, relaxed, undid that and relaxed again, and kept any form that was over 0.04 eV lower with no O–O or metal–metal bond. A wider search can still find lower ones. A sputtered or ALD film isn't made so, and its structure may differ.", "known_errors": "An initial-state shift can have the wrong sign beside a defect: in our first 450 or so defects, r²SCAN's hole added 0.4 to 1.0 eV at a hydroxyl, and took 0.3 to 1.0 eV from a metal with trapped electrons, 0.2 ± 0.1 from a hydride's metal and 0.1 ± 0.2 from an O beside a vacancy. Beside a charged defect that was alone, with no free carriers, the shifts would be roughly 0.2 eV higher for each positive charge and lower for each negative one, which can be 100% of them, and that isn't added. The few drawn atoms leave the zero of the shifts with a hole unsure by about 0.04 eV, or 8% of a shift of 0.5 eV. In five defects' cells, a cutoff of 600 eV or four k-points moved r²SCAN's shifts by at most 0.01 eV, or 2% of their mean size. Between gases, such shifts were within about 5% of those of PySCF with all electrons, though each metal had only two or three gases. No larger cell was tried, and no second code has repeated a film.", "lab_check": "Against hydroxyls' measured O 1s shifts in eight crystalline hydroxides and oxyhydroxides, r²SCAN's were 14% (0.16 eV) off on average, mostly too small, which passes our bar of 25%. LAK's and HSE06's were 12% off. In amorphous InGaZnO₄, ZnGa₂O₄ and ZnAl₂O₄, seven separations of O 1s from a metal's line, less the same in that metal's own oxide, were 92% (0.23 eV) off in r²SCAN, which misses that bar, though the sources themselves scatter by 0.1 to 0.3 eV. The shifts of metal–metal bonds in GaSe and InSe had the right sign and were 33% too small, but are too few for a test. No shift at a vacancy or a hydride was checked.", "series": "XPS shifts: single H atoms in oxygen vacancies in amorphous In–Zn oxide (In:Zn = 1:5)", "cell": {"name": "cell 3, site 145", "atoms_with_no_defect": "In12 Zn60 O78", "side_Å": 12.24, "film's_density_g/cm³": 5.92}, "charge": "+1", "hydrogen_is": "H on metal", "metals_about_the_vacant_site_in_the_perfect_film": "InZn3", "atoms_within_4_Å_of_the_defect_or_described_below,_by_their_numbers_in_this_cell,_xyz_in_Å": "the vacant site: -0.34 0.11 -0.53; H 149: 0.00 0.00 0.00; Zn 66: 0.85 -1.46 -0.09; Zn 53: 0.18 0.95 1.43; In 10: -0.36 1.22 -2.92; Zn 68: -2.13 -1.91 -0.23; O 75: 0.60 2.76 0.52; O 84: -0.49 -2.82 -0.72; O 144: 2.22 -1.31 -1.43; O 111: -1.82 -1.71 1.70; O 146: -0.18 -0.99 -3.39; O 125: -1.40 1.45 2.34; O 108: 1.52 0.22 2.71; Zn 60: -3.21 1.33 -1.24; Zn 50: 2.47 2.02 0.44; O 106: -2.41 0.96 -2.91; O 104: 1.68 -2.48 1.33; Zn 32: -2.71 0.04 2.11; Zn 34: -0.10 -2.73 2.10; O 96: -3.71 0.52 0.54; O 135: 3.50 0.36 0.70; Zn 61: 1.82 -0.78 -3.26; Zn 69: -0.54 -2.77 -2.69; O 79: -0.45 3.23 -2.39; Zn 70: 2.88 -1.06 2.05; O 117: -3.46 -1.70 -1.57; O 90: 1.68 1.20 -3.53; In 6: -1.01 3.95 -0.50", "about_this_form": ["A wider search in r²SCAN has since found a lower form at this site and charge."], "atoms": [{"line": "O 1s of atom 84", "is": "the most changed O within 4 Å", "neighbours_(and_how_many_O_each_metal_has)": "Zn at 1.94 Å (4 O), Zn at 1.98 Å (4 O), Zn at 2.02 Å (3 O), Zn at 2.07 Å (4 O)", "from_the_defect_Å": 2.95, "in_the_perfect_film": "Zn at 1.97 Å (4 O), Zn at 1.99 Å (4 O), Zn at 2.01 Å (4 O), Zn at 2.03 Å (4 O)", "moved_from_there_Å": 0.04, "initial-state_shift_in_r²SCAN_eV": 0.0, "of_which_the_change_from_the_perfect_film_eV": 0.3, "shift_with_the_hole_eV": {"r²SCAN": -0.04, "LAK": -0.04, "HSE06": -0.04}}, {"line": "Zn 2p of atom 66", "is": "the nearest metal to an H on metal", "neighbours": "O at 1.93, 1.94 and 2.02 Å; H at 1.69 Å; nearest metal Zn at 2.70 Å", "from_the_defect_Å": 1.69, "in_the_perfect_film": "O at 1.91, 1.93, 2.03 and 2.04 Å; nearest metal Zn at 2.70 Å", "moved_from_there_Å": 0.13, "initial-state_shift_in_r²SCAN_eV": 0.47, "of_which_the_change_from_the_perfect_film_eV": 0.59, "shift_with_the_hole_eV": {"r²SCAN": 0.09, "LAK": 0.06, "HSE06": 0.08}}], "other_atoms_within_4_Å": {"columns": "the atom (and its neighbours), its distance from the defect in Å, its initial-state shift in r²SCAN, and the change in that from the perfect film, in eV", "rows": ["Zn 53 (3 O and 1 H, was 4 O) 1.72 0.60 0.45", "In 10 (5 O, was 6 O) 2.64 0.18 0.29", "Zn 68 (4 O) 2.72 0.58 0.44", "O 75 (InZn3, was InZn4) 2.87 0.24 -0.08", "O 144 (Zn4) 2.95 0.03 0.10", "O 111 (InZn3) 3.02 0.70 0.23", "O 146 (InZn3) 3.07 0.37 0.28", "O 125 (Zn4) 3.09 -0.35 0.04", "O 108 (Zn4) 3.11 -0.23 -0.01", "Zn 60 (4 O) 3.19 0.11 0.07", "Zn 50 (4 O) 3.22 0.19 -0.12", "O 106 (In2Zn2) 3.27 0.06 0.29", "O 104 (Zn4) 3.28 -0.57 0.06", "Zn 32 (4 O) 3.43 -0.17 0.00", "Zn 34 (4 O) 3.45 -0.05 0.10", "O 96 (Zn4) 3.55 0.10 0.08", "O 135 (Zn4) 3.59 -0.21 -0.07", "Zn 61 (4 O) 3.60 -0.14 0.09", "Zn 69 (4 O) 3.61 -0.16 0.15", "O 79 (In2Zn) 3.63 -0.03 0.25", "Zn 70 (4 O) 3.69 -0.30 -0.05", "O 117 (InZn3) 3.75 0.00 0.11", "O 90 (In2Zn2) 3.79 0.41 0.26", "In 6 (5 O) 3.90 0.55 0.04"]}, "initial-state_shifts_in_r²SCAN_of_the_cell's_77_O": {"mean_change_from_the_perfect_film_of_the_14_within_4_Å_eV": 0.13, "greatest_eV": {"here": 0.74, "at_the_same_sites_in_the_perfect_film": 0.75}, "number_over_+0.8_eV": {"here": 0, "at_the_same_sites_in_the_perfect_film": 0}}, "rough_addition_to_the_shifts_beside_the_defect_if_it_were_alone,_with_no_background_or_free_carriers,_as_a_point_charge_in_the_film's_calculated_static_permittivity_eV": 0.23, "mean_seconds_for_one_hole_on_16_vCPUs,_with_the_last_two_starting_from_r²SCAN's_orbitals": {"the start in PBEsol": 154, "r²SCAN": 233, "LAK": 400, "HSE06": 1622}, "run_times": ["r²SCAN ground state, with core levels and field gradients, in VASP, 2 runs (150 atoms): 373 to 383 s each on 16 vCPUs (AMD EPYC).", "single points with a core hole in r²SCAN, then LAK, then HSE06, in VASP, 2 runs (150 atoms): 2,177 to 2,642 s each on 16 vCPUs (AMD EPYC, Intel Xeon).", "LAK ground state, with core levels and field gradients, in VASP (150 atoms): 485 s on 16 vCPUs (Intel Xeon).", "HSE06 ground state, with core levels and field gradients, in VASP (150 atoms): 2,649 s on 16 vCPUs (AMD EPYC)."]}